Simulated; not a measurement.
{"formula": "Pu2H2I3Br", "space_group": "P3m1", "property": "magnetic ground state among collinear orders", "method": {"name": "r²SCAN+rVV10", "program": "dft", "known_error": "On compounds of Ce, Yb and the actinides in our tests, it told rightly whether a magnet has a net moment or is an antiferromagnet in 29 of 41, and gave moments to 30 of 43 that have no magnetic order."}, "notes": ["The moments are spins alone, and a site's is that within a sphere whose radius is about 0.4 of its atom's shortest bond.", "A label such as Pu1 counts that element's sites, in the structure's order.", "The values with spin–orbit coupling rest on a further run, with no atom moved and the spins started along c. All the others leave it out. A small change in an actinide's spin doesn't show that the coupling matters little.", "A partly filled 5f shell has several states in r²SCAN, and a calculation can end in one that is up to 0.1 eV per atom above the lowest, with another gap and another ranking of the magnetic orders.", "The moments on plutonium are the spins alone, without the orbital moment, which opposes the spin and is usually as large or larger. The real moments on plutonium, and their order, may be quite different, or they may vanish. With five 5f electrons plutonium's real moment is about 1 μB at most, and with six it is zero, so a larger spin here doesn't mean a larger real moment.", "r²SCAN puts the filled 5f levels of plutonium too high and the empty ones too low, so the real gap may be much wider than r²SCAN's, as it was by 1.5 to 2 eV in our tests of three dioxides.", "With spin–orbit coupling a gap in r²SCAN+rVV10 is usually too narrow, so it needn't be nearer the real one than the gap without.", "The nearest spins form triangles, whose three spins can't all be opposed. So a non-collinear order, which this search leaves out, may be lower."], "caution": "Some of these results are doubtful; see the notes after them.", "values": {"magnetic_order": "antiferromagnetic", "kind_of_order_is_decided_in_this_method": true, "net_moment_μB_per_formula_unit": 0.0, "site_moments_μB": {"Pu1": [4.39, -4.39], "Pu2": [4.4, -4.4]}, "with_spin_orbit": {"sizes_of_spin_moments_μB": {"Pu": 4.22}}, "without_it_on_the_same_k_points": {"sizes_of_spin_moments_μB": {"Pu": 4.39}}, "list_of_orders_from_another_structure_or_filling": [{"order": "spins opposed in none of the Pu1–Pu1 pairs at 4.01 Å, 2/3 of the Pu2–Pu2 pairs at 4.01 Å, half of the Pu1–Pu2 pairs at 7.33 Å and half at 7.79 Å", "energy_meV_per_magnetic_atom": -57}, {"order": "spins opposed in 2/3 of the Pu1–Pu1 pairs at 4.01 Å, none of the Pu2–Pu2 pairs at 4.01 Å, half of the Pu1–Pu2 pairs at 7.33 Å and half at 7.79 Å", "energy_meV_per_magnetic_atom": -55}, {"order": "the ground state's order (spins opposed in 2/3 of the Pu1–Pu1 pairs at 4.01 Å, 2/3 of the Pu2–Pu2 pairs at 4.01 Å, all of the Pu1–Pu2 pairs at 7.33 Å and all at 7.79 Å)", "energy_meV_per_magnetic_atom": -52}, {"order": "parallel spins", "energy_meV_per_magnetic_atom": 0}]}, "structure": {"cell": {"a": 4.038, "c": 15.087}, "sites": [["Pu", "1a", 0, 0, 0], ["Pu", "1a", 0, 0, 0.4845], ["H", "1b", "1/3", "2/3", 0.487], ["H", "1c", "2/3", "1/3", 0.9999], ["I", "1b", "1/3", "2/3", 0.1431], ["I", "1b", "1/3", "2/3", 0.8568], ["I", "1c", "2/3", "1/3", 0.6283], ["Br", "1c", "2/3", "1/3", 0.3593]], "relaxed_in": "r²SCAN+rVV10", "starting_structure": "a calculated one from the Open Quantum Materials Database"}, "ground_state": {"method": "r²SCAN+rVV10", "program": "dft", "energy_above_hull_meV_per_atom": 2}, "notes_on_the_results": {"notes": ["By their coarse meshes of k-points, the list's energies can be several meV off.", "Spins are opposed in 2/3 of the Pu1–Pu1 pairs at 4.04 Å and in 2/3 of the Pu2–Pu2 pairs at 4.04 Å. The spins form alternating (012) layers, 3.2 Å apart.", "This is the lowest state found from 14 collinear starts. The list's distances and energies, per Pu, are from rougher runs with fewer k-points, on the structure to which parallel spins first relaxed. With the two compared states relaxed and with the full k-points, this state lies 2.5 meV per Pu below parallel spins. The order that is lowest in the list ends 5.0 meV per Pu above this one. The list leaves out further states, from −52 up. In the list, the state at 0 is a metal.", "Parallel spins gain 62 meV per Pu on leaving the crystal's symmetry, under which the electrons share a degenerate level's orbitals equally. That comes from filling some of those orbitals rather than others, together with the distortion, and mostly from the filling if the atoms hardly move. The comparison of the orders allows for it.", "Spin–orbit coupling, which the search of orders leaves out, splits an f shell's levels by itself, so the real crystal may gain nothing by distorting.", "In its magnetic order, a distortion shifts atoms by up to 0.02 Å, which is averaged out in the structure that is given.", "The list is from before parallel spins gained 62 meV per Pu, so its differences hold much of that gain, and aren't couplings of the spins."]}}